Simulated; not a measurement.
{"series": "Loss of NMe2 from Hf(NMe2)ₙ(OMe)₄₋ₙ as a radical, in the gas", "what_changes": "the number of NMe2 ligands, n", "about": "These values are gathered from the members' own records, and the series may have further members that aren't given here. A pair of members is compared in the methods that have both. The methods disagree on it if two put it in opposite orders, each by more than any stated margin, and it's otherwise too close to tell if one is within that margin. Signs are counted likewise. A percentage is null where the mean size is within the margin. Agreement between methods doesn't show that they're right.", "quantities": [{"quantity": "the reaction's enthalpy at 298 K, in kJ/mol", "methods_and_checks": ["Single points, in Gaussian bases, on PBE0-D3(BJ) structures, with shared vibrational and spin–orbit terms. CCSD(T) is in a triple-zeta basis, with MP2's correction to quadruple zeta. A member may never have been made. The check that follows covers only the members that are marked as within it. On 30 measured transition metals' bond enthalpies (nearly all to F, Cl or methyl, and none of them to Zr or Hf), ωB97M-V is off by a mean of 18 kJ/mol (4.8%), and passes the marks that were set beforehand."], "members": [{"member": "Hf(NMe2)(OMe)3", "ωB97M-V": 372.9, "PBE0-D3(BJ)": 356.1, "r²SCAN-D4": 346.4, "ωB97M(2)": 376.1, "CCSD(T)": 378.0}, {"member": "Hf(NMe2)3(OMe)", "ωB97M-V": 389.3, "PBE0-D3(BJ)": 369.7, "r²SCAN-D4": 360.5, "ωB97M(2)": 393.4, "CCSD(T)": 392.6}, {"member": "Hf(NMe2)4", "ωB97M-V": 394.5, "PBE0-D3(BJ)": 374.2, "r²SCAN-D4": 362.5, "ωB97M(2)": 398.0, "CCSD(T)": 396.3}], "agreement": {"margin": 4.0, "all methods": {"on_each_member's_sign": {"agree": 3, "disagree": 0}, "on_each_pair's_order": {"agree": 2, "disagree": 0, "too_close_to_tell": 1}}, "PBE0-D3(BJ) against ωB97M-V": {"on_each_member's_sign": {"agree": 3, "disagree": 0}, "on_each_pair's_order": {"agree": 3, "disagree": 0}, "mean_difference": -18.9, "mean_absolute_difference_as_percent_of_the_mean_size": 4.9, "mean_absolute_difference_in_changes_between_members_as_percent_of_their_mean_size": 16.2}, "r²SCAN-D4 against ωB97M-V": {"on_each_member's_sign": {"agree": 3, "disagree": 0}, "on_each_pair's_order": {"agree": 2, "disagree": 0, "too_close_to_tell": 1}, "mean_difference": -29.1, "mean_absolute_difference_as_percent_of_the_mean_size": 7.5, "mean_absolute_difference_in_changes_between_members_as_percent_of_their_mean_size": 25.5}, "ωB97M(2) against ωB97M-V": {"on_each_member's_sign": {"agree": 3, "disagree": 0}, "on_each_pair's_order": {"agree": 3, "disagree": 0}, "mean_difference": 3.6, "mean_absolute_difference_as_percent_of_the_mean_size": 0.9, "mean_absolute_difference_in_changes_between_members_as_percent_of_their_mean_size": 4.2}, "CCSD(T) against ωB97M-V": {"on_each_member's_sign": {"agree": 3, "disagree": 0}, "on_each_pair's_order": {"agree": 2, "disagree": 0, "too_close_to_tell": 1}, "mean_difference": 3.4, "mean_absolute_difference_as_percent_of_the_mean_size": 0.9, "mean_absolute_difference_in_changes_between_members_as_percent_of_their_mean_size": 15.3}}}, {"quantity": "the length of the bond that breaks, in Å", "methods_and_checks": ["Relaxed in PBE0-D3(BJ), in the DFT code. On 33 measured gas-phase bond lengths, PBE0-D3(BJ) is off by a mean of 0.009 Å (0.5%), and passes the marks that were set beforehand."], "members": [{"member": "Hf(NMe2)(OMe)3", "PBE0-D3(BJ)": 2.033}, {"member": "Hf(NMe2)3(OMe)", "PBE0-D3(BJ)": 2.032}, {"member": "Hf(NMe2)4", "PBE0-D3(BJ)": 2.037}]}]}